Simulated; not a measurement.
{"formula": "C6H16O4SSn", "space_group": "P-1", "property": "Bader charges", "method": {"name": "r²SCAN+rVV10, with Bader's analysis of the density", "program": "our DFT code", "known_error": "In our tests on over 100 crystals, our DFT code's and VASP's mean charges of an element differed by 0.01 e in the median, and by about 0.3 e at most, in perchlorates, where our DFT code's match a calculation with all the electrons."}, "notes": ["Sites are numbered by element in the order of the structure's list, and are given only where an element's atoms differ by 0.05 e or more.", "A Bader charge is not an oxidation state: in a salt it's usually smaller, and in an alloy it also counts how the atoms share the space.", "Our own script averages the atoms' charges, and gives any maximum of the density on a bond between two like atoms of a non-metal or metalloid to those atoms.", "The values leave out spin–orbit coupling.", "The remaining notes are on the crystal's structure and ground state.", "The gap in r²SCAN+rVV10 is typically 20 to 30% too narrow, by our tests."], "values": {"mean_charges_e": {"Sn": 2.1, "H": 0.04, "C": -0.09, "O": -1.38, "S": 3.32}, "charges_of_unlike_sites_e": {"H1": 0.05, "H2": 0.02, "H3": 0.1, "H4": 0.06, "H5": 0.05, "H6": 0.05, "H7": 0.03, "H8": 0.05, "H9": 0.01, "H10": 0.03, "H11": 0.0, "H12": 0.02, "H13": 0.04, "H14": 0.02, "H15": 0.03, "H16": 0.05, "C1": 0.5, "C2": -0.44, "C3": -0.14, "C4": -0.42, "C5": -0.02, "C6": -0.01, "O1": -1.25, "O2": -1.41, "O3": -1.4, "O4": -1.43}, "mean_basin_volumes_Å3": {"Sn": 13.0, "H": 6.9, "C": 10.5, "O": 15.4, "S": 5.1}}, "structure": {"cell": {"a": 7.405, "b": 8.246, "c": 8.753, "alpha": 76.55, "beta": 89.25, "gamma": 88.69}, "sites": [["Sn", "2i", 0.0039, 0.2131, 0.4764], ["H", "2i", 0.0189, 0.8466, 0.8662], ["H", "2i", 0.025, 0.066, 0.8396], ["H", "2i", 0.2326, 0.4144, 0.0274], ["H", "2i", 0.2461, 0.7778, 0.3022], ["H", "2i", 0.25, 0.2232, 0.9664], ["H", "2i", 0.303, 0.6261, 0.4772], ["H", "2i", 0.2856, 0.1922, 0.2889], ["H", "2i", 0.2856, 0.3896, 0.3396], ["H", "2i", 0.3048, 0.9239, 0.9701], ["H", "2i", 0.342, 0.8417, 0.4658], ["H", "2i", 0.3588, 0.0537, 0.7831], ["H", "2i", 0.3458, 0.8343, 0.8077], ["H", "2i", 0.3636, 0.2073, 0.4777], ["H", "2i", 0.4506, 0.5445, 0.8142], ["H", "2i", 0.4633, 0.3585, 0.747], ["H", "2i", 0.4466, 0.6367, 0.0686], ["C", "2i", 0.0875, 0.9588, 0.8038], ["C", "2i", 0.2546, 0.7532, 0.4295], ["C", "2i", 0.262, 0.3584, 0.9281], ["C", "2i", 0.2681, 0.2563, 0.3841], ["C", "2i", 0.2866, 0.9424, 0.8434], ["C", "2i", 0.443, 0.4091, 0.8506], ["O", "2i", 0.062, 0.9795, 0.6384], ["O", "2i", 0.0916, 0.6104, 0.7552], ["O", "2i", 0.0866, 0.634, 0.1252], ["O", "2i", 0.122, 0.3603, 0.6559], ["S", "2i", 0.0805, 0.426, 0.7966]], "relaxed_in": "r²SCAN+rVV10", "starting_structure": "a measured one from the Crystallography Open Database"}, "ground_state": {"method": "r²SCAN+rVV10", "program": "our DFT code", "energy_above_hull_meV_per_atom": 148, "magnetic_order": "none"}, "notes_on_the_results": {"notes": ["The basins leave out 3% of the cell, where the density is under 0.001 electrons per bohr³."]}, "run_times": {"this_property": ["Our DFT code, r²SCAN+rVV10 single point with Bader charges (56 atoms, 80 k-points): 31 s on 16 vCPUs (AMD EPYC)."]}}